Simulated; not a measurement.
{"formula": "Y4Ru2In5", "space_group": "P2/m", "property": "electric field gradients and quadrupole couplings", "method": {"name": "r²SCAN", "program": "dft", "known_error": "In our tests on 74 crystals, 83 quadrupole couplings of various elements lay typically 10% from the measured ones, and within 25% four times in five, though small ones can be far off."}, "notes": ["The gradients are for atoms at rest. Vzz is the tensor's principal value of largest size. A coupling is the size of eQVzz/h, for the isotope's tabulated quadrupole moment Q (Stone, IAEA, INDC(NDS)-0833, 2021). A site's number counts its element's sites in the structure's order.", "Spin–orbit coupling is left out, which can move the gradients at and beside In. In our tests it moved some heavy elements' by next to nothing, and Bi's in Bi₂Se₃ by over half."], "caution": "Some of these results are doubtful; see the notes after them.", "structure": {"cell": {"a": 7.685, "b": 3.6, "c": 9.623, "beta": 93.96}, "sites": [["Y", "2m", 0.2821, 0, 0.5539], ["Y", "2m", 0.3289, 0, 0.1497], ["Ru", "2n", 0.4282, 0.5, 0.3575], ["In", "1b", 0, 0.5, 0], ["In", "2n", 0.0533, 0.5, 0.3236], ["In", "2n", 0.3209, 0.5, 0.8437]], "relaxed_in": "r²SCAN", "starting_structure": "a calculated one from the Alexandria database"}, "values": {"sites": {"Y1": {"Vzz_1e21_V_per_m2": -2.87, "asymmetry": 0.53}, "Y2": {"Vzz_1e21_V_per_m2": 3.8, "asymmetry": 0.3}, "Ru": {"Vzz_1e21_V_per_m2": 7.04, "asymmetry": 0.83, "isotope": "101Ru", "quadrupole_coupling_size_MHz": 78.3, "highest_NQR_line_MHz": 21.3}, "In1": {"Vzz_1e21_V_per_m2": -14.8, "asymmetry": 0.41, "Vzz_axis": "at 60° to its shortest bond (to In)", "isotope": "115In", "quadrupole_coupling_size_MHz": 277, "highest_NQR_line_MHz": 45.5}, "In2": {"Vzz_1e21_V_per_m2": -13.3, "asymmetry": 0.23, "Vzz_axis": "along a (towards a neighbouring Ru)", "isotope": "115In", "quadrupole_coupling_size_MHz": 249, "highest_NQR_line_MHz": 41.3}, "In3": {"Vzz_1e21_V_per_m2": -12.4, "asymmetry": 0.31, "Vzz_axis": "at 18° to its shortest bond (to Ru)", "isotope": "115In", "quadrupole_coupling_size_MHz": 232, "highest_NQR_line_MHz": 38.4}}}, "ground_state": {"method": "r²SCAN", "program": "dft", "energy_above_hull_meV_per_atom": 65, "magnetic_order": "none"}, "notes_on_the_results": {"notes": ["By Löwdin's projections, In1's p orbital along the axis of Vzz holds 0.85 electrons, and the two across it 0.63 each on average; In2's p orbital along the axis of Vzz holds 0.82 electrons, and the two across it 0.68 each on average; In3's p orbital along the axis of Vzz holds 0.81 electrons, and the two across it 0.68 each on average. These counts move charge from anions to cations, so they compare only between sites with like neighbours, and to about 0.03 electron. In our tests such counts followed large changes of a gradient, but not always those of about 10%.", "At Y1, Y2 and Ru, a coarser mesh of k-points may change the gradient by up to a quarter, or by 0.04 × 10²¹ V/m² where it is small.", "Where the asymmetry is near 1, Vzz's sign and axis say little."]}, "run_times": {"this_property": ["r²SCAN single point with electric field gradients, 2 runs (11 atoms): 11 s (320 k-points) and 23 s (720 k-points) on 16 vCPUs (AMD EPYC).", "r²SCAN single point (11 atoms, 320 k-points): 17 s on 16 vCPUs (AMD EPYC).", "Together these used 14 vCPU-minutes."]}}